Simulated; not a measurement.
{"material": "amorphous SiO₂/largely crystalline HfO₂ with an oxide layer of 75% Lu and 25% Rb", "family": "dipole layers between amorphous silica and largely crystalline hafnia", "design": {"dopant": "Rb", "codopant": "Lu", "share": 75}, "added_cations_1e14_per_cm2": {"Lu": 5.44, "Rb": 1.81}, "method": "Learned potentials made this structure. NEP89 quenched the two films, and PET-MAD relaxed them, and then, with every mass set to 25 u, melted the middle of the stack at 5000 K, held it at 3200 K for 4.5 ps, cooled it to 1400 K in 9 ps and then to 100 K, and relaxed it. r²SCAN at 500 eV (PAW, Γ point, dipole correction) then relaxed it for up to 12 steps, towards 0.12 eV/Å. Atoms tagged 0 stayed where the potentials put them, and those tagged 2 moved as one body. The undoped stacks' and crystalline oxides' values were calculated beforehand in the DFT code, with the same PAW files. A threshold shift is the vacuum step of a blank, which is the same stack with a layer of HfO₂, less this stack's.", "check_against_measurements": "This method missed its check: for six elements, differences between mean shifts were 0.32 V off, where 0.25 was allowed and predicting no change gives 0.44. That supports a large change's direction, and not its size. The other quantities are unchecked. No measured shift was compared for Lu. No measured shift was compared for Rb.", "limits": "There is no silicon channel, gate metal or fixed charge, and the layer was put at the interface by hand. The potentials have no explicit long-range electrostatics. PET-MAD's energies favour large dipoles more than r²SCAN's do, so it probably exaggerates differences between layers. The slab's free faces can set its gap. The melt's height is fixed by an assumed volume for each oxide, which the added thickness mostly repeats.", "note": "This is one small glass. Its step scatters from glass to glass by 0.6 to 1.2 V, depending on the layer, so only the mean of many is a prediction. A state's shares are as the DFT code divides it among the atoms, and another division would give other shares.", "zero_of_the_shifts": "The blank only adds HfO₂ to HfO₂, which should shift nothing, yet its vacuum step lies 0.26 ± 0.05 V from that of the stack with no layer, for an unknown cause. So the zero of these shifts is unsure by about that much, and those from the blank were mostly more negative than the measured ones.", "threshold_shift_of_all_cells_V": {"mean": -0.663, "standard_error": 0.092, "cells": 127, "mean_from_the_stack_with_no_layer": -0.401}, "r2SCAN": {"vacuum_step_hafnia_less_silica_eV": 0.311, "slab_gap_eV": 3.932, "highest_filled_state_shares": {"O": 0.95, "Si": 0.0, "Hf": 0.04, "Rb": 0.0, "Lu": 0.0}, "lowest_empty_state_shares": {"O": 0.7, "Si": 0.22, "Hf": 0.02, "Rb": 0.02, "Lu": 0.03}, "threshold_shift_V": -1.085, "largest_force_left_eV_per_angstrom": 0.373, "dopants": {"Lu": {"effective_coordination_number": 5.1, "oxygen_bond_angstrom": 2.191, "share_of_its_oxygens_on_Si": 0.32, "share_of_its_oxygens_on_Hf": 0.76}, "Rb": {"effective_coordination_number": 7.64, "oxygen_bond_angstrom": 3.053, "share_of_its_oxygens_on_Si": 0.69, "share_of_its_oxygens_on_Hf": 0.46}}, "Si_O_Si_bridges": 43, "oxygens_on_one_Si": 10, "O_O_bonds": 0}, "structure_from_the_learned_potentials": {"cell_angstrom": [10.5, 10.5, 29.0], "elements": "O O O O O O Si O O O O Si O Si O O O O O O Si Si O O O Si O O Si Si O O Si O O O Si Si O O O Si O Si O Si O O O O O Si Si Si O O Si Si O Si O Si O Si O O O Si O O O Si O O O Hf O O O Hf Hf Hf O O O Hf Hf O O O O O O O O O O O Hf O O Hf O Hf O Hf O O Hf Hf O O Hf O O Hf Hf Hf O O O O O Hf Hf Hf O O O O O O Hf O O O Hf Hf O O Hf Hf O O O O O Rb Lu O O O O Rb O Lu Lu O Lu Lu Lu O", "tags": "100011010110110101000100011010111101001101001011100110001101101100100010121122221211212212122221111112212112212121122112222121111212211211122212111111111111111111", "positions_angstrom": [[10.316, 4.779, 12.582], [0.661, 9.747, 8.099], [6.392, 0.08, 5.834], [7.056, 6.276, 7.723], [8.975, 1.46, 11.727], [6.584, 4.558, 9.673], [3.548, 4.322, 8.345], [10.46, 10.248, 12.708], [1.014, 5.761, 5.476], [1.503, 8.959, 10.438], [7.628, 5.059, 12.171], [2.032, 4.522, 5.775], [3.923, 7.022, 11.587], [6.997, 9.374, 9.847], [0.21, 8.219, 5.981], [8.501, 2.187, 9.38], [8.786, 9.761, 6.823], [3.621, 5.375, 9.557], [6.623, 9.384, 8.248], [3.448, 2.837, 8.993], [7.683, 5.137, 8.654], [5.024, 8.155, 11.99], [4.848, 4.446, 7.376], [6.923, 8.059, 5.898], [3.56, 4.6, 5.123], [10.35, 5.78, 9.329], [5.004, 4.595, 11.73], [0.083, 6.417, 7.887], [1.529, 10.175, 9.444], [8.781, 2.547, 7.848], [8.478, 8.907, 10.208], [2.393, 4.845, 11.806], [3.809, 9.407, 14.403], [3.748, 0.453, 14.868], [0.452, 0.403, 5.72], [0.73, 2.338, 12.739], [10.4, 6.648, 6.277], [6.131, 1.59, 6.401], [0.467, 4.325, 9.878], [8.848, 5.141, 14.541], [1.228, 3.154, 5.326], [0.858, 4.994, 11.344], [7.602, 1.926, 6.96], [0.953, 1.858, 6.287], [0.529, 6.51, 10.674], [5.069, 4.354, 5.769], [8.774, 5.83, 9.638], [5.788, 8.601, 10.644], [6.741, 2.705, 11.446], [2.431, 1.623, 6.896], [10.278, 2.245, 7.341], [0.092, 1.161, 11.855], [7.764, 1.654, 10.709], [3.51, 1.493, 8.088], [5.62, 2.829, 5.449], [5.017, 1.381, 7.554], [5.897, 7.282, 14.656], [6.54, 4.303, 11.27], [8.871, 6.285, 5.791], [3.76, 5.498, 11.166], [0.843, 0.925, 10.382], [7.275, 6.494, 6.132], [5.188, 5.889, 14.947], [8.9, 5.675, 13.023], [2.263, 4.556, 7.387], [8.531, 4.134, 7.716], [6.801, 0.42, 10.389], [10.399, 9.663, 6.653], [6.222, 5.468, 5.377], [3.064, 0.186, 8.898], [0.825, 1.67, 15.368], [7.186, 9.444, 6.713], [8.154, 7.776, 17.878], [4.05, 10.197, 23.865], [5.455, 9.047, 17.975], [9.18, 4.196, 19.796], [9.286, 2.55, 21.863], [7.546, 7.757, 23.819], [7.552, 10.2, 23.868], [5.797, 3.798, 23.447], [4.173, 7.661, 18.554], [7.548, 1.14, 22.342], [7.407, 0.98, 20.286], [7.169, 3.691, 19.776], [4.047, 2.504, 23.815], [9.264, 0.595, 19.626], [4.052, 6.384, 22.342], [9.299, 0.02, 22.054], [7.72, 6.252, 20.215], [4.046, 4.947, 23.873], [0.72, 1.103, 20.22], [2.292, 2.544, 21.862], [0.552, 4.944, 23.877], [9.294, 7.798, 21.862], [5.801, 0.021, 22.05], [10.204, 9.321, 19.534], [0.622, 4.688, 15.966], [7.28, 7.552, 15.469], [2.593, 3.194, 19.715], [6.044, 2.086, 17.685], [4.589, 3.735, 19.885], [5.801, 9.049, 23.44], [5.795, 2.548, 21.859], [10.474, 3.449, 14.575], [7.547, 4.949, 23.877], [5.806, 2.101, 19.627], [2.89, 7.035, 17.061], [0.542, 2.502, 23.818], [9.296, 3.799, 23.452], [7.112, 9.163, 16.91], [5.8, 5.268, 22.058], [3.889, 1.17, 20.146], [7.549, 6.387, 22.347], [4.324, 6.509, 20.208], [2.418, 8.675, 14.723], [2.302, 9.046, 23.44], [0.553, 6.381, 22.345], [5.902, 5.322, 19.71], [0.211, 7.292, 17.652], [2.308, 7.793, 21.855], [7.541, 2.506, 23.82], [4.056, 7.755, 23.813], [9.3, 5.272, 22.065], [9.4, 7.544, 19.495], [4.048, 1.135, 22.34], [2.631, 1.581, 16.155], [8.312, 10.49, 17.961], [2.799, 8.776, 19.351], [9.215, 2.393, 18.665], [0.557, 7.752, 23.812], [3.489, 3.236, 15.653], [2.3, 5.266, 22.055], [9.3, 9.051, 23.445], [1.873, 10.212, 17.259], [0.694, 3.816, 19.681], [0.55, 10.193, 23.871], [1.426, 8.464, 16.483], [2.229, 0.104, 19.317], [9.17, 5.157, 18.074], [2.297, 0.018, 22.051], [0.548, 1.134, 22.345], [2.298, 3.798, 23.448], [2.52, 1.89, 18.181], [5.801, 7.797, 21.855], [2.831, 4.571, 18.291], [5.408, 5.942, 17.897], [4.22, 9.351, 12.778], [6.049, 3.074, 14.436], [0.931, 5.338, 18.074], [9.222, 7.192, 12.786], [6.074, 7.503, 13.036], [7.694, 0.084, 15.528], [5.043, 8.621, 15.158], [3.569, 1.556, 11.834], [10.161, 8.73, 15.557], [3.924, 5.134, 16.515], [9.089, 6.583, 16.301], [8.906, 2.423, 15.081], [7.988, 1.853, 16.978], [9.696, 0.13, 14.759], [10.127, 8.498, 11.417], [0.203, 6.224, 20.145]]}, "structure_after_r2SCAN": {"cell_angstrom": [10.5, 10.5, 29.0], "elements": "O O O O O O Si O O O O Si O Si O O O O O O Si Si O O O Si O O Si Si O O Si O O O Si Si O O O Si O Si O Si O O O O O Si Si Si O O Si Si O Si O Si O Si O O O Si O O O Si O O O Hf O O O Hf Hf Hf O O O Hf Hf O O O O O O O O O O O Hf O O Hf O Hf O Hf O O Hf Hf O O Hf O O Hf Hf Hf O O O O O Hf Hf Hf O O O O O O Hf O O O Hf Hf O O Hf Hf O O O O O Rb Lu O O O O Rb O Lu Lu O Lu Lu Lu O", "tags": "100011010110110101000100011010111101001101001011100110001101101100100010121122221211212212122221111112212112212121122112222121111212211211122212111111111111111111", "positions_angstrom": [[10.374, 4.53, 12.372], [0.661, 9.747, 8.099], [6.392, 0.08, 5.834], [7.056, 6.276, 7.723], [9.059, 1.346, 11.725], [6.617, 4.486, 9.658], [3.548, 4.322, 8.345], [10.608, 10.118, 12.708], [1.014, 5.761, 5.476], [1.576, 8.854, 10.376], [7.705, 4.877, 12.108], [2.032, 4.522, 5.775], [4.112, 6.87, 11.619], [7.132, 9.251, 9.801], [0.21, 8.219, 5.981], [8.548, 2.118, 9.365], [8.786, 9.761, 6.823], [3.654, 5.379, 9.539], [6.623, 9.384, 8.248], [3.448, 2.837, 8.993], [7.683, 5.137, 8.654], [5.282, 7.971, 11.878], [4.848, 4.446, 7.376], [6.923, 8.059, 5.898], [3.56, 4.6, 5.123], [10.374, 5.717, 9.292], [5.031, 4.4, 11.664], [0.083, 6.417, 7.887], [1.561, 10.107, 9.427], [8.781, 2.547, 7.848], [8.632, 8.787, 10.094], [2.456, 4.743, 11.746], [4.133, 9.076, 14.27], [4.036, 0.108, 14.744], [0.452, 0.403, 5.72], [0.907, 2.204, 12.598], [10.4, 6.648, 6.277], [6.131, 1.59, 6.401], [0.539, 4.252, 9.727], [9.074, 4.837, 14.408], [1.228, 3.154, 5.326], [0.947, 4.86, 11.216], [7.602, 1.926, 6.96], [0.953, 1.858, 6.287], [0.617, 6.402, 10.616], [5.069, 4.354, 5.769], [8.807, 5.781, 9.634], [5.948, 8.367, 10.479], [6.781, 2.547, 11.389], [2.431, 1.623, 6.896], [10.278, 2.245, 7.341], [0.164, 1.012, 11.836], [7.858, 1.536, 10.694], [3.51, 1.493, 8.088], [5.62, 2.829, 5.449], [5.017, 1.381, 7.554], [6.293, 7.062, 14.44], [6.579, 4.146, 11.251], [8.871, 6.285, 5.791], [3.844, 5.382, 11.15], [0.846, 0.811, 10.344], [7.275, 6.494, 6.132], [5.58, 5.662, 14.602], [9.02, 5.42, 12.914], [2.263, 4.556, 7.387], [8.531, 4.134, 7.716], [6.945, 0.25, 10.44], [10.399, 9.663, 6.653], [6.222, 5.468, 5.377], [3.064, 0.186, 8.898], [1.13, 1.475, 15.175], [7.186, 9.444, 6.713], [8.645, 7.444, 17.651], [4.63, 9.596, 23.49], [5.945, 8.51, 17.789], [9.726, 3.738, 19.435], [9.867, 1.95, 21.489], [8.127, 7.156, 23.445], [8.133, 9.599, 23.493], [6.378, 3.197, 23.073], [4.681, 7.059, 18.17], [8.129, 0.539, 21.968], [7.993, 0.399, 19.868], [7.682, 3.083, 19.085], [4.628, 1.903, 23.44], [9.88, 0.107, 19.23], [4.633, 5.783, 21.967], [9.88, -0.581, 21.679], [8.278, 5.586, 19.863], [4.627, 4.346, 23.498], [1.324, 0.586, 19.844], [2.873, 1.943, 21.487], [1.133, 4.343, 23.502], [9.875, 7.197, 21.487], [6.382, -0.58, 21.675], [10.717, 8.804, 19.252], [1.023, 4.447, 15.606], [7.668, 7.271, 15.277], [3.113, 2.754, 19.396], [6.435, 1.179, 17.369], [5.137, 3.155, 19.571], [6.382, 8.448, 23.065], [6.376, 1.947, 21.484], [10.682, 3.184, 14.367], [8.128, 4.348, 23.502], [6.301, 1.459, 19.299], [3.364, 6.438, 16.67], [1.123, 1.901, 23.443], [9.877, 3.198, 23.077], [7.582, 8.84, 16.706], [6.381, 4.668, 21.683], [4.504, 0.466, 19.805], [8.13, 5.786, 21.972], [4.852, 5.961, 19.827], [2.8, 8.277, 14.586], [2.884, 8.445, 23.065], [1.134, 5.78, 21.97], [6.433, 4.722, 19.32], [0.704, 6.842, 17.459], [2.889, 7.192, 21.48], [8.122, 1.905, 23.445], [4.637, 7.154, 23.438], [9.881, 4.671, 21.69], [9.935, 7.029, 19.208], [4.63, 0.534, 21.965], [2.939, 1.288, 15.915], [9.134, 10.162, 17.406], [3.09, 8.22, 18.481], [9.88, 1.948, 18.383], [1.138, 7.151, 23.437], [3.917, 2.798, 15.199], [2.881, 4.665, 21.68], [9.881, 8.45, 23.07], [2.05, 9.969, 16.937], [1.243, 3.353, 19.312], [1.131, 9.592, 23.496], [1.949, 8.037, 16.431], [2.792, -0.385, 18.927], [9.715, 4.727, 17.749], [2.878, -0.583, 21.676], [1.129, 0.533, 21.97], [2.879, 3.197, 23.073], [3.177, 1.405, 17.923], [6.382, 7.196, 21.48], [3.382, 4.039, 17.904], [5.919, 5.397, 17.527], [4.53, 9.191, 12.656], [6.431, 1.52, 14.154], [1.49, 4.899, 17.708], [9.361, 6.942, 12.703], [6.44, 7.388, 12.833], [8.041, -0.343, 15.212], [5.419, 8.361, 14.999], [3.606, 1.548, 11.943], [10.652, 8.214, 15.396], [4.447, 4.643, 16.065], [9.584, 6.305, 16.021], [9.162, 2.127, 14.951], [8.436, 1.653, 16.872], [10.135, -0.287, 14.913], [10.226, 8.369, 11.418], [0.763, 5.694, 19.819]]}, "run_times": ["melt and quench of 2 cells with the learned potential PET-MAD, 64 runs (162 atoms): 2,003 to 5,338 s each on 4 vCPUs (AMD EPYC, Intel Xeon).", "r²SCAN relaxation, 128 runs (162 atoms): 145 to 901 s each on 16 vCPUs (AMD EPYC, Intel Xeon).", "HSE06 single point, 4 runs (162 atoms): 586 to 920 s each on 16 vCPUs (AMD EPYC, Intel Xeon)."]}